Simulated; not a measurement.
{"formula": "Bi14Mo5O36", "space_group": "C2", "property": "Seebeck coefficient against doping and temperature", "of": {"carriers": "holes"}, "method": {"name": "Boltzmann equation at a constant relaxation time, on HSE06's bands without spin–orbit coupling, as our own script fitted them to its levels and r²SCAN's", "program": "The DFT code and BoltzTraP2 26.3.1", "known_error": "In our only tests with gaps over 1 eV in r²SCAN, on three oxides and TiCoSb, whose gaps reach 2.2 eV, it fell short of all 14 measured coefficients, typically by a third. Those tests were with spin–orbit coupling. Our checks add no k-points between the lines that a note describes, so a value can occasionally be off by several times what they show, above all where many bands cross near an edge, as in a supercell."}, "notes": ["Each mass is that of one parabolic band with as many holes and the same conductivity or Seebeck coefficient.", "The values without an axis are for grains of all orientations side by side. In so low a symmetry the axes are the conductivity's principal ones, which are found anew at each doping and temperature.", "While one sign of carrier conducts, the coefficient depends on how the relaxation time changes with energy, and not on its length. The second set of values has scattering in proportion to the density of states, which in doped crystals missed measurements by more, nearly always falling short, and sometimes had the wrong sign.", "Doping only moves the Fermi level in the static crystal's bands, which is crude at 10²¹ per cm³. Phonon drag and polarons are left out, and whether the crystal can be so doped or so heated isn't calculated."], "caution": "Some of these results are doubtful; see the notes after them.", "structure": {"cell": {"a": 34.482, "b": 5.665, "c": 8.664, "beta": 99.48}, "sites": [["Bi", "4c", 0.0263, 0, 0.327], ["Bi", "4c", 0.0518, 0.5, 0.6067], ["Bi", "4c", 0.1049, 0.4772, 0.2676], ["Bi", "4c", 0.1301, 0.9735, 0.557], ["Bi", "4c", 0.1805, 0.0077, 0.2252], ["Bi", "4c", 0.2101, 0.5616, 0.5322], ["Bi", "4c", 0.2414, 0.0032, 0.8111], ["Mo", "2a", 0, 0.4906, 0], ["Mo", "4c", 0.0813, 0.9862, 0.94], ["Mo", "4c", 0.1611, 0.5157, 0.9007], ["O", "2b", 0, 0.2136, 0.5], ["O", "2b", 0, 0.7106, 0.5], ["O", "4c", 0.0137, 0.3199, 0.8451], ["O", "4c", 0.0393, 0.6707, 0.0896], ["O", "4c", 0.0451, 0.8552, 0.7942], ["O", "4c", 0.0683, 0.1389, 0.1049], ["O", "4c", 0.0733, 0.2666, 0.4287], ["O", "4c", 0.0764, 0.7555, 0.4466], ["O", "4c", 0.1052, 0.1895, 0.8351], ["O", "4c", 0.1181, 0.7768, 0.0165], ["O", "4c", 0.1282, 0.6139, 0.7291], ["O", "4c", 0.1497, 0.2128, 0.3777], ["O", "4c", 0.1525, 0.7272, 0.3924], ["O", "4c", 0.1559, 0.3711, 0.0839], ["O", "4c", 0.1918, 0.3157, 0.819], ["O", "4c", 0.195, 0.7467, 0.9577], ["O", "4c", 0.198, 0.9095, 0.6251], ["O", "4c", 0.2317, 0.7313, 0.3422], ["O", "4c", 0.2329, 0.2142, 0.3064]], "relaxed_in": "r²SCAN", "starting_structure": "a calculated one from the Materials Project"}, "values": {"net_doping_per_cm3": [1e+18, 1e+19, 1e+20, 1e+21], "seebeck_coefficient_microvolt_per_K": {"300 K": [752, 554, 356, 156], "600 K": [804, 605, 407, 208], "900 K": [837, 638, 440, 242]}, "seebeck_coefficient_with_scattering_by_density_of_states_microvolt_per_K": {"300 K": [770, 572, 373, 177], "600 K": [832, 633, 435, 238], "900 K": [870, 671, 473, 275]}, "seebeck_coefficient_by_axis_microvolt_per_K": {"best conducting": {"300 K": [723, 525, 326, 168], "600 K": [791, 592, 393, 188], "900 K": [855, 657, 459, 266]}, "second": {"300 K": [774, 575, 376, 125], "600 K": [800, 601, 403, 212], "900 K": [806, 607, 408, 206]}, "third": {"300 K": [null, null, null, null], "600 K": [null, null, null, null], "900 K": [null, null, null, null]}}, "conductivity_over_relaxation_time_1e18_per_ohm_m_s": {"300 K": [0.0016, 0.016, 0.16, 1.4], "600 K": [0.0012, 0.012, 0.12, 1.1], "900 K": [0.001, 0.01, 0.1, null]}, "conductivity_over_relaxation_time_by_axis_1e18_per_ohm_m_s": {"best conducting": {"300 K": [0.0021, 0.021, 0.21, 1.8], "600 K": [0.0014, 0.014, 0.14, 1.3], "900 K": [0.0012, 0.012, 0.12, 1.2]}, "second": {"300 K": [0.0019, 0.019, 0.19, 1.6], "600 K": [0.0013, 0.013, 0.13, 1.2], "900 K": [0.0011, 0.011, 0.11, 1.0]}, "third": {"300 K": [null, null, null, null], "600 K": [null, null, null, null], "900 K": [null, null, null, null]}}, "fermi_level_below_the_valence_band_top_eV": {"300 K": [-0.19, -0.13, -0.07, 0.0], "600 K": [-0.41, -0.29, -0.17, -0.04], "900 K": [-0.64, -0.46, -0.28, -0.09]}, "conductivity_mass_in_electron_masses": {"300 K": [17, 17, 18, 20], "600 K": [24, 24, 24, 25], "900 K": [27, 27, 27, null]}, "seebeck_mass_in_electron_masses": {"300 K": [7.4, 7.4, 7.3, 6.5], "600 K": [5.5, 5.5, 5.5, 5.2], "900 K": [4.8, 4.8, 4.7, 4.6]}, "highest_power_factor_over_relaxation_time_1e10_W_per_m_K2_s": {"300 K": 3.6, "600 K": 4.8, "900 K": null}, "doping_at_that_power_factor_per_cm3": {"300 K": 7e+20, "600 K": 1e+21, "900 K": null}, "seebeck_coefficient_at_that_power_factor_microvolt_per_K": {"300 K": 190, "600 K": 208, "900 K": null}, "gap_of_these_bands_eV": 3.63}, "ground_state": {"method": "r²SCAN", "program": "dft", "energy_above_hull_meV_per_atom": 1, "magnetic_order": "none"}, "notes_on_the_results": {"notes": ["The holes are so heavy that they may hop rather than move in bands, which the calculation assumes.", "The bands are r²SCAN's, corrected by a fit to HSE06's own levels at 23 k-points. Near the edges the fit misses a point that is left out of it by about 3 meV, on average.", "The bands have a gap of 3.63 eV, against a gap of 2.86 eV in r²SCAN.", "These bands leave out spin–orbit coupling, which in so large a cell could need more than the 108 GiB of memory that we gave a run. It would change the coefficient wherever it splits or moves a band's edge. In the DFT code's r²SCAN, the bands have a gap of 2.75 eV with it, and a gap of 2.85 eV without.", "The sums count the calculated bands' states within 1.2 eV of the band edges, with BoltzTraP2's limit on the Fermi function's argument (fd._FD_XMAX) set to 60. For the second set, our script finds the mean squared velocity at each energy in bins of 0.005 meV, on up to eight randomly shifted k-meshes.", "BoltzTraP2 interpolated the bands from 211 k-points that symmetry leaves distinct, and misses further points near the edges by about 2 meV. The crystal's lattice planes lie up to 17.0 Å apart, so each k-point near a band edge was put on a line of 16 across the zone, at right angles to those planes. As a check, the sums were repeated with lines of half as many, and with a Fourier series that is smoother from one line to the next, each time with other random shifts. That changes the given tables of Seebeck coefficients and conductivities by 5% or less, with a coefficient's size taken as at least 86 μV/K and at most 500. Any that it changes by over 5%, or doesn't give, is null, as is an axis's coefficient wherever its conductivity is. So is any mass or power factor that rests on one, or itself changes by over 10%, or whose best doping isn't settled.", "The highest power factor is sought among the dopings of 10¹⁷ to 10²¹ per cm³ that give the coefficient the carriers' own sign, and leave the Fermi level within 0.5 eV of the gap. At 600 K it is still rising at one of those limits.", "The remaining notes are on the crystal's structure and ground state.", "Without spin–orbit coupling, a wide gap in r²SCAN of an oxide of Bi is typically within about 10% of the measured edge of absorption."]}, "run_times": {"this_property": ["r²SCAN single point with band energies, 4 runs (55 atoms, 15 k-points): from 19 s (bands at 4 k-points) to 56 s (bands at 36 k-points) on 16 vCPUs (AMD EPYC), summing to 2.3 min.", "Gaussian-process model of a hybrid's correction to the bands, 3 runs: 1 to 2 s each on 4 vCPUs (AMD EPYC), summing to 4 s.", "HSE06 single point with band energies, 4 runs (55 atoms, 6 k-points, light settings): from 34 s (bands at 1 k-point) to 68 s (bands at 6 k-points) on 32 vCPUs (AMD EPYC), summing to 3.7 min.", "r²SCAN single point with band energies, 3 runs (55 atoms, 15 k-points): from 2.5 min (bands at 62 k-points) to 8.1 min (bands at 63 k-points) on 16 vCPUs (Intel Xeon), summing to 14 min.", "BoltzTraP2, band interpolation and Boltzmann transport, 3 runs (55 atoms, 35 bands): from 25 s (109 irreducible k-points) to 37 s (211 irreducible k-points) on 4 vCPUs (AMD EPYC), summing to 97 s.", "Together these used 6.4 vCPU-hours."]}}